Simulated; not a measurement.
{"formula": "BaSc2Te4", "space_group": "Pnma", "property": "self-trapping of a carrier as a small polaron", "of": {"carrier": "electron"}, "method": {"name": "r²SCAN+rVV10 supercell at one k-point, searched from several distortions in PBEsol, with the carrier's self-interaction avoided by taking its energy from an orbital of the distorted, neutral cell and its forces from a run with a twentieth of it", "program": "VASP 6.6.1, with our DFT code for the permittivities", "known_error": "In 34 cases in oxides and halides, of which only three were free holes, it agreed with measurement on whether a carrier traps itself."}, "notes": ["A starting distortion around a single atom was calculated for Sc, and for no other element.", "Only a few of the crystal's bonds and sites were distorted, so a trap elsewhere isn't ruled out.", "The values leave out spin–orbit coupling.", "The remaining notes are on the crystal's structure and ground state.", "Without spin–orbit coupling, a narrow gap in r²SCAN+rVV10 of a compound of Sb, Te, Hg or Tl can be too wide as well as too narrow.", "With spin–orbit coupling a gap in r²SCAN+rVV10 is usually too narrow, so it needn't be nearer the real one than the gap without."], "caution": "The crystal's structure or ground state is in some doubt; see the notes after the results.", "structure": {"cell": {"a": 13.349, "b": 4.284, "c": 15.595}, "sites": [["Ba", "4c", 0.2374, 0.25, 0.1718], ["Sc", "4c", 0.0561, 0.25, 0.3904], ["Sc", "4c", 0.0804, 0.25, 0.9035], ["Te", "4c", 0.0882, 0.25, 0.5738], ["Te", "4c", 0.297, 0.25, 0.8502], ["Te", "4c", 0.3781, 0.25, 0.5264], ["Te", "4c", 0.4716, 0.25, 0.2845]], "relaxed_in": "r²SCAN+rVV10", "starting_structure": "a calculated one from the Materials Project"}, "values": {"trapping_energy_eV": 0.0}, "ground_state": {"method": "r²SCAN+rVV10", "program": "our DFT code", "energy_above_hull_meV_per_atom": 0, "magnetic_order": "none"}, "notes_on_the_results": {"notes": ["The supercell has 84 atoms, and its images lie 12.9 Å apart. In that cell, at one mean-value k-point, away from Γ, VASP relaxed three starting distortions with PBEsol, in which none bound the electron, and then the likeliest of them with r²SCAN+rVV10. In r²SCAN+rVV10, at that k-point, the undistorted cell's lowest empty orbital is 79% on Sc, 12% on Ba and 10% on Te, counting only what lies within spheres about the atoms, which would miss much of it if it is s-like.", "No self-trapped electron was found. From the likeliest starting structure it spread too far to count as localised in both functionals, even when the forces that it exerts on the atoms were artificially increased. So the trapping energy is given as 0. A large polaron, wider than the cell, isn't ruled out.", "The remaining notes are on the crystal's structure and ground state.", "The ground state's band edges weren't searched for again with spin–orbit coupling, so its gap with that may be too wide."]}, "run_times": {"this_property": ["Our DFT code, r²SCAN single point, 2 runs (28 atoms): 23 s (12 k-points) and 91 s (60 k-points) on 4 vCPUs (Intel Xeon).", "Our DFT code, r²SCAN single point with band energies (28 atoms, 24 k-points, bands at 63 k-points): 4 s on one H100 GPU.", "Our DFT code, r²SCAN single point with band energies (28 atoms, 24 k-points, bands at 4 k-points): 67 s on 4 vCPUs (Intel Xeon Platinum 8375C).", "Our DFT code, r²SCAN DFPT Γ-point phonons, permittivity and Born charges with their ground state (28 atoms, 60 k-points, further k-points of its own for the field's response): 9.6 min on 16 vCPUs (AMD EPYC).", "pydefect, finite-size charge corrections: 2 s on 4 vCPUs (Intel Xeon)."]}}